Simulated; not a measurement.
{"formula": "Cs2CePaSe4", "space_group": "P2/m", "property": "altermagnetism and spin splitting", "method": {"name": "r²SCAN+rVV10", "program": "dft", "known_error": "Its classing of a given order agreed with a second analysis for all 137 antiferromagnets in our tests, so it is as sure as the calculated order and structure."}, "notes": ["These values belong to the calculated collinear order, which may well not be the real one, and another order would have others.", "The values leave out spin–orbit coupling.", "The remaining notes are on the crystal's structure and ground state.", "Few compounds of Pa have been made, so a missing competing phase is likelier than usual.", "r²SCAN leaves the 4f electron of trivalent Ce at the Fermi level, which can make an insulator a metal. A partly filled 4f shell has several states in r²SCAN, and a calculation can end in one that is up to 0.1 eV per atom above the lowest.", "A partly filled 5f shell has several states in r²SCAN, and a calculation can end in one that is up to 0.1 eV per atom above the lowest, with another gap and another ranking of the magnetic orders.", "The moments on protactinium are the spins alone, without the orbital moment, which opposes the spin and is usually as large or larger. The real moments on protactinium, and their order, may be quite different, or they may vanish.", "r²SCAN puts the filled 5f levels of protactinium too high and the empty ones too low, which can close a gap.", "r²SCAN+rVV10 can give a metal moments that are too large, or that the real one lacks, and can choose the wrong order."], "values": {"is_altermagnet": false, "largest_spin_moment_within_a_sphere_μB": 1.36}, "structure": {"cell": {"a": 7.535, "b": 4.323, "c": 8.723, "beta": 106.64}, "sites": [["Cs", "1a", 0, 0, 0], ["Cs", "1e", 0.5, 0.5, 0], ["Ce", "1f", 0, 0.5, 0.5], ["Pa", "1g", 0.5, 0, 0.5], ["Se", "2m", 0.2382, 0, 0.6932], ["Se", "2n", 0.2762, 0.5, 0.3083]], "relaxed_in": "r²SCAN+rVV10", "starting_structure": "a calculated one from the Alexandria database"}, "ground_state": {"method": "r²SCAN+rVV10", "program": "dft", "energy_above_hull_meV_per_atom": 14, "magnetic_order": "antiferromagnetic"}, "notes_on_the_results": {"notes": ["In the calculated order, Pa spins are parallel out to 8.69 Å, and opposed in all of the Pa–Pa pairs at 8.72 Å and in all at 9.74 Å. In the calculated order, Ce spins are parallel out to 8.69 Å, and opposed in all of the Ce–Ce pairs at 8.72 Å and in all at 9.74 Å. The real crystal's pattern can be another.", "It isn't an altermagnet, since a translation takes one spin's atoms to the other's, which makes the two spins' bands the same at every k-point. None of the orders that were searched is one.", "The remaining notes are on the crystal's structure and ground state.", "Spin–orbit coupling takes the ground state's density of states at the Fermi level from 0.50 to 0.63 per eV per atom."]}}